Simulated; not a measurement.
{"formula": "Ba2Au3Sn6", "space_group": "P-62m", "property": "relaxed structure and formation energy", "method": {"name": "r²SCAN", "program": "dft", "known_error": "On alloys and other crystals with few anions or none in our tests, it missed measured formation enthalpies by 0.05 eV per atom and volumes by 1.5% on average. Its competing phases and elements may have used any of our builds. Put on one zero, their energies agreed within 0.13 meV per atom in nine of ten, but about one magnetic run in fifty ended in another state."}, "notes": ["A learned potential took the relaxation's first steps, and DFT finished it. No distortion of lower symmetry was looked for, except any that an order of spins or orbitals brings, so the crystal may be unstable against one.", "The values with spin–orbit coupling rest on a further run, with no atom moved. All the others leave it out.", "The hull is built from a list of measured and predicted phases of these elements, in the same method. Most of those were relaxed by a learned potential and then loosely by DFT, which in a few left the potential's cell as it was.", "In our tests the cohesive energies of 22 transition metals missed by 0.4 eV per atom on average, and a compound carries its elements' errors in proportion.", "The states at the Fermi level are averaged over about 0.1 eV.", "A label such as Sn1 counts that element's sites, in the structure's order.", "The formation energy is relative to bcc Ba, fcc Au and grey Sn.", "Our list of phases has no other structure of this formula, so none was compared.", "r²SCAN puts grey tin, the reference for Sn, about 0.1 eV per atom too far below white tin, the metal (against the real difference in Mehl et al., arXiv:2010.07168). So a metal's formation energy can be about 0.1 eV too high for each Sn atom, as our fit to measured intermetallics also finds, with a wide scatter. That changes its energy above the hull only where elemental Sn is a competing phase."], "values": {"formation_energy_eV_per_atom": -0.471, "energy_above_hull_meV_per_atom": 74, "cohesive_energy_eV_per_atom": 3.55, "band_gap_eV": 0.0, "states_at_fermi_level_per_eV_per_atom": 0.33, "unenhanced_sommerfeld_coefficient_mJ_per_K2_per_mol_of_atoms": 0.78, "density_g_per_cm3": 8.5, "volume_Å3_per_atom": 28.03, "magnetic_order": "none", "formation_energy_with_spin_orbit_eV_per_atom": -0.478, "band_gap_with_spin_orbit_eV": 0.0, "states_at_fermi_level_with_spin_orbit_per_eV_per_atom": 0.32, "dimensions_of_bonding": 3, "is_polar": false, "nearest_neighbours_Å": {"Au–Sn": 2.75, "Ba–Sn": 3.55}, "neighbours": {"Ba": "9 Sn (3 at 3.55 and 6 at 3.78 Å) and 6 Au at 3.69 Å", "Au": "5 Sn (1 at 2.75, 2 at 2.76 and 2 at 2.91 Å) and 4 Ba at 3.69 Å", "Sn1": "2 Au at 2.76 Å, 6 Sn (2 at 2.99 and 4 at 3.44 Å) and 2 Ba at 3.55 Å", "Sn2": "3 Au (1 at 2.75 and 2 at 2.91 Å), 4 Sn at 3.44 Å and 4 Ba at 3.78 Å"}, "lowest_mixture_of_other_formulas": [{"formula": "BaAu2Sn2", "space_group": "P4/nmm", "share_of_atoms": 0.455, "formation_energy_eV_per_atom": -0.641}, {"formula": "BaAuSn3", "space_group": "I4mm", "share_of_atoms": 0.455, "formation_energy_eV_per_atom": -0.558, "structure_is_from": "the Materials Project"}, {"formula": "Sn", "share_of_atoms": 0.091}], "energy_above_that_mixture_meV_per_atom": 74}, "structure": {"cell": {"a": 8.55, "c": 4.87}, "sites": [["Ba", "2c", "1/3", "2/3", 0], ["Au", "3g", 0.3537, 0, 0.5], ["Sn", "3f", 0.2022, 0, 0], ["Sn", "3g", 0.6748, 0, 0.5]], "relaxed_in": "r²SCAN", "before_relaxation": {"source": "a calculated one from the Alexandria database", "space_group": "P-62m", "cell": {"a": 8.645, "c": 4.893}, "sites": [["Ba", "2c", "1/3", "2/3", 0], ["Au", "3g", 0.36, 0, 0.5], ["Sn", "3f", 0.2027, 0, 0], ["Sn", "3g", 0.6804, 0, 0.5]]}}, "notes_on_the_results": {"notes": ["No moments survive from a start with parallel spins."]}, "run_times": {"relaxation_and_ground_state": ["The learned potential PET-MAD, first guess at the structure, which DFT may not use (11 atoms): 16 s on 4 vCPUs (AMD EPYC).", "r²SCAN single point, 4 runs (11 atoms): from 19 s (112 k-points, light settings) to 50 s (360 k-points) on 4 vCPUs (Intel Xeon), summing to 2.2 min.", "r²SCAN relaxation (11 atoms, 200 k-points, 5 steps): 13 s on 16 vCPUs (AMD EPYC).", "r²SCAN single point with band energies (11 atoms, 200 k-points, bands at 88 k-points): 18 s on 16 vCPUs (Intel Xeon).", "r²SCAN single point with density of states (11 atoms, 96 k-points, 768-point k-mesh for the density of states): 26 s on 4 vCPUs (Intel Xeon).", "r²SCAN+SOC single point with density of states (11 atoms, 96 k-points, 768-point k-mesh for the density of states): 26 s on 16 vCPUs (AMD EPYC).", "Together these used 27 vCPU-minutes."]}}